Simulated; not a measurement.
{"formula": "K2Hg3Sn2S8", "space_group": "Aea2", "property": "relaxed structure and ground state", "method": {"name": "rVV10", "program": "VASP 6.6.1", "in_general": "The crystal is relaxed with density functional theory in VASP, a plane-wave PAW code, using rVV10, a nonlocal van der Waals functional, with spin. DFT starts from a learned potential's guess (PET-MAD or PET-OMat) where that lies near the starting structure, and from the starting structure too where the guess goes far. A few collinear magnetic orders are tried wherever a moment survives, and the relaxation keeps the starting symmetry unless such an order lowers it. All this is at 0 K, for perfectly ordered crystals, without zero-point energy, spin–orbit coupling or a Hubbard U. VASP gives the energies, forces and stresses, and our own optimiser moves the atoms and the cell, with the stress corrected for the finite cutoff."}, "structure": {"cell": {"a": 19.785, "b": 9.981, "c": 8.487}, "sites": [["K", "8b", 0.1183, 0.2133, 0], ["Hg", "4a", 0, 0, 0.3464], ["Hg", "8b", 0.243, 0.464, 0.1919], ["Sn", "8b", 0.1308, 0.2201, 0.5052], ["S", "8b", 0.028, 0.235, 0.3405], ["S", "8b", 0.1205, 0.0157, 0.6647], ["S", "8b", 0.1327, 0.4249, 0.6641], ["S", "8b", 0.2329, 0.2156, 0.3537]], "relaxed_in": "rVV10", "starting_structure": "a measured one from the Crystallography Open Database", "before_relaxation": {"space_group": "Aea2", "cell": {"a": 19.563, "b": 9.853, "c": 8.467}, "sites": [["K", "8b", 0.1163, 0.2066, 0], ["Hg", "4a", 0, 0, 0.3543], ["Hg", "8b", 0.2452, 0.4607, 0.1953], ["Sn", "8b", 0.1332, 0.215, 0.5071], ["S", "8b", 0.0308, 0.2302, 0.3483], ["S", "8b", 0.125, 0.0108, 0.6609], ["S", "8b", 0.1328, 0.4167, 0.665], ["S", "8b", 0.233, 0.2126, 0.3537]]}}, "values": {"volume_Å3_per_atom": 27.93, "density_g_per_cm3": 4.65, "formation_energy_eV_per_atom": -0.548, "band_gap_eV": 0.95, "least_direct_gap_eV": 1.51, "magnetic_order": "none"}, "measured": ["Measured at an unlisted temperature: a = 19.563 Å, b = 9.853 Å and c = 8.467 Å (Liao et al., Journal of the American Chemical Society, 2003; COD 4114010). The relaxed volume is 2.7% larger. In the measured cell, the relaxed fractional coordinates put every atom within 0.12 Å of its measured place."], "notes_on_the_results": {"notes": ["Relaxed K₂Hg₃Sn₂S₈: space group Aea2, 30 atoms in the primitive cell, 27.93 Å³ per atom, 4.65 g/cm³", "Neighbours: K has 8 S at 3.20 to 3.76 Å [KS₈ triangular dodecahedron]. Hg1 has 4 S (2 at 2.41 and 2 at 3.14 Å, the nearest two 178° apart) [HgS₄, with angles of 87, 92, 121 and 178°; 2 more S at 3.61 Å]. Hg2 has 4 S (2 at 2.49 to 2.50 and 2 at 2.84 to 2.90 Å, the nearest two 169° apart) [HgS₄, with angles of 89 to 169°]. Sn has 4 S at 2.39 to 2.47 Å [SnS₄ tetrahedron, angles 106 to 113°]. S1 and S2 have 1 Hg at 2.41 to 2.49 Å, 1 Sn at 2.46 to 2.47 Å (Hg–S–Sn 97 to 98°) and 2 K at 3.24 to 3.46 Å. S3 has 1 Sn at 2.45 Å, 2 Hg at 2.50 and 3.14 Å and 2 K at 3.21 and 3.56 Å. S4 has 1 Sn at 2.39 Å, 2 Hg at 2.84 and 2.90 Å and 2 K at 3.20 and 3.76 Å. The shortest Hg–Sn distance is 3.65 Å and K–Hg 3.87 Å.", "Formation energy: −0.548 eV per atom, from bcc K (space group Im-3m), bcc Hg (space group Im-3m; rVV10 puts this form 18 meV per atom lower than α-Hg), grey Sn (space group Fd-3m) and orthorhombic S₈ (space group Fddd).", "Magnetism: no moments survive from a start with parallel spins.", "Band gap (rVV10): 0.95 eV, indirect, from the zone-boundary point k = (0, 1, 0) to Γ. The least direct gap is 1.51 eV, at Γ. Here k is in the reciprocal axes of the conventional cell."]}, "run_times": {"this_calculation": ["VASP, rVV10 single point, 2 runs (30 atoms): 3.5 min (9 k-points, spin-polarised, light settings) and 7.3 min (30 k-points) on 32 vCPUs (AMD EPYC).", "The learned potential PET-OMat, finite-difference Hessian to precondition DFT's relaxation (30 atoms): 12 s on 4 vCPUs (AMD EPYC).", "VASP, rVV10 relaxation (30 atoms, 9 k-points, 4 steps): 8.9 min on 32 vCPUs (AMD EPYC).", "VASP, rVV10 single point with band energies (30 atoms, 16 k-points, bands at 43 k-points): 19 min on 32 vCPUs (AMD EPYC).", "Together these used 21 vCPU-hours."]}}